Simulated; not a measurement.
{"formula": "SrSe", "space_group": "Fm-3m", "property": "the optical frequencies, with the atoms that move in each", "method": {"name": "lattice dynamics at Γ, starting from the crystal as relaxed in HSE06+D3", "program": "our DFT code", "run_in": "HSE06+D3", "as_run": ["Our DFT code calculated the vibrations at Γ by perturbation theory in HSE06+D3, for the relaxed crystal."], "in_general": "The harmonic frequencies at the zone centre of the primitive cell are calculated in the ground state's own method and magnetic order, for a metal or an insulator. They leave out the longitudinal shift, anharmonicity and the rest of the zone, so they can't show that a crystal is stable. Against 15 or more crystals' measurements, r²SCAN's and HSE06's highest frequency was typically 2 or 3% off, more if soft. Our DFT code gives the force constants, or VASP the forces on displaced atoms, from which our own scripts take them. The scripts impose the crystal's symmetry and the acoustic sum rule, and find the modes."}, "notes": ["Our DFT code calculated the vibrations at Γ by perturbation theory in HSE06+D3, for the relaxed crystal."], "structure": {"cell": {"a": 6.161}, "sites": [["Sr", "4a", 0, 0, 0], ["Se", "4b", 0.5, 0.5, 0.5]], "relaxed_in": "HSE06+D3", "starting_structure": "a measured one from the Crystallography Open Database"}, "values": {"lowest_optical_vibration_at_Γ_in_cm⁻¹": 149, "highest_vibration_at_Γ_without_the_longitudinal_shift_in_cm⁻¹": 149}, "notes_on_the_results": {"notes": ["Optical vibrations at Γ in cm⁻¹: 149 (×3). Its kinetic energy is 53% Se and 47% Sr. In a polar crystal these are the transverse frequencies.", "Each element's frequency in cm⁻¹, if one of its atoms moved in every primitive cell, all in step, with the other atoms held, as a root mean square over sites and directions: Sr 102 and Se 108. The root mean square of all the frequencies at Γ, with the three acoustic ones as zero, is 105 cm⁻¹."]}, "run_times": {"this_calculation": ["Our DFT code, HSE06+D3 DFPT Γ-point phonons with their ground state (2 atoms, 6×6×6 k-mesh): 37 s on 16 vCPUs (Intel Xeon)."]}}